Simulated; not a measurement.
{"film": "amorphous In–Ga–Zn oxide (In:Ga:Zn = 1:4:1)", "defect": "a proton", "series": "Protons in whole cells of amorphous In–Ga–Zn oxides, from film to film", "method": "Plane-wave PAW DFT in our DFT code, at the one k-point (¼, ¼, ¼) and at the film's own fixed lattice. r²SCAN found the structures, with the middle of a smooth cutoff at 330 eV in the searches and then at 540 eV. HSE06, DD-PBE0 and HISS are single points at those structures, at 510 eV. DD-PBE0 has 1/ε∞ = 0.294 of exact exchange, by the film's calculated ε∞, and HISS is a double range-separated hybrid. An even number of electrons was relaxed without spin, and then tested for a lower magnetic state in r²SCAN, but not in the hybrids. \"HSE06, relaxed\" has each structure converged again in HSE06. The search alone was at the k-point (½, ½, ½). A site is named by the metals about its O in the perfect film. The proton was relaxed from three starts on every O, and from more on the lower ones, with no anneal of the film. The hydride was relaxed in holes throughout the cell, and again about the lowest. A minimum or a hop wasn't kept if its atoms that move over 0.5 Å are 20 or more, and form a chain across the cell, and so join their own images. A glass can relax for good when it's disturbed. So at low or limiting minima the defect was undone and the film relaxed, and any gain of over 0.05 eV was added back there, and at each minimum that is nearer to that film than to the first. That test can miss a gain, so a low site may still owe some of its depth to one. It can also find a gain that a form hadn't taken, which puts that form too high. At −1, H was also searched throughout the cell as a hydroxyl beside two electrons that metals trap, mostly by drawing two metals together as the O between them made way. That search was at (¼, ¼, ¼), and passed over any form whose undoing left the glass itself lower. Each such form has its own correction for images. It had no hops, so how fast it arises is unknown. Hops between those minima were then tried in rounds, the likeliest to carry the flow first, by nudged elastic bands or from guessed saddles, and each saddle was converged and relaxed down both sides. It gets the lesser of their gains, and lies no lower than either. A converged elastic band also joins its own ends, at its top, and a low one that failed to was run longer, with twice the images. A band can step over a narrow saddle or a gain, or pass through a minimum or a hop that spans the cell, and so may join its ends too low. The search paired only minima whose O lie within 3.5 Å in the perfect film, and tried at most two hops between two O. But the film can shift two O together, so a last stage also allowed pairs whose O lie further apart, and any hop that was guessed to be low. It tried those that were likely to lower the way across, in up to six rounds. The long-range barrier is the top of the lowest way that was found from a site to its own periodic image, over the cell's lowest site, without the zero-point energy. The diffusivity D is that of one defect in equilibrium on the whole periodic network, as the mean of three axes. The search aims at the lowest way in any direction, so D is often that of one channel, which repeats from cell to cell. Rates are from harmonic transition-state theory with quantum modes and no thermal expansion, times Skodje and Truhlar's tunnelling factor for a parabolic barrier. A prefactor is one saddle's rate divided by exp(−barrier/kT), so it includes the zero-point energy, which the barrier leaves out. Every method's rate has r²SCAN's prefactor, in which any other mode within 15 cm⁻¹ of zero counts as 15. The modes are the whole cell's, at the search's settings. A site's share of the time includes its vibrations' free energy, and a rate from the lowest site counts only for that site's share. Only the sites and saddles that matter most were converged at 540 eV, and have their own hybrids and modes. The rest keep the search's energies, moved as those moved on average, though a hybrid can reorder them by a few tenths of an eV. A linear fit of ours, of the hybrids' energies to interatomic distances, then picked any further minima of charge +1 that a hybrid might put under the lowest, and up to three of those were converged too. One was passed over if it lay in another relaxed film, or if its own or a neighbour's undoing showed a gain in r²SCAN, or by that fit one of over half its depth in a hybrid. No value is the fit's. It also picked saddles to converge, where their assumed heights made a hybrid's way across seem too low or too high. A step's free energy is never taken as lower than that of either end. Where unconverged minima more than halved D in that way, the weightiest were converged too. A missed hop would make D too low, and a missed deeper site too high. A real film also has rarer and deeper sites than one cell, and other defects that trap, so fewer defects should move more slowly there. A formation energy has the Fermi level at the same method's conduction edge, with the atoms at rest, counts O from ½O₂ and H from ½H₂, and has Kumagai and Oba's correction for a charge's images, as the mean over the cell's converged structures at that charge. The level is the Fermi level at which the lowest forms that were found at the two charges tie, wherever they lie in the cell. It's counted from that edge, so one in the gap is negative. D at the edge is for the Fermi level at the conduction edge, if the proton freely becomes the cell's lowest hydride or, where that was searched, its lowest hydroxyl beside two trapped electrons, which are assumed not to move. It counts H's own three modes in each. A hydride can in fact hop, which may raise it by several decades where the (+1/−1) level is in the gap, while a lower form at −1 would lower it. In, Ga and Zn count as bonded to O within 2.65, 2.35 and 2.5 Å, and to H within 2.45, 2.2 and 2.25. A bond to O is broken or made if it passes that by 0.15 Å on both sides.", "film's_making": "The film is modelled by 8 cubic, periodic and stoichiometric cells of 174 atoms, with no surface and no hydrogen of their own. A learned potential cooled each from a melt, at 10 K/ps from 1,900 to 700 K, at no pressure. r²SCAN relaxed the cells to zero pressure, though a cube keeps a shear stress of about 1 GPa, and aged them: it put a vacancy (neutral, and +2) or a proton at each O, or a hydride beside each metal atom, relaxed, undid that and relaxed again, and kept any form that was over 0.04 eV lower with no O–O or metal–metal bond. A wider search can still find lower ones. A sputtered or ALD film isn't made so, and its structure may differ.", "known_errors": "In six cells of different compositions, r²SCAN's search went on with more starts at every O and about 70% more hops, but within its limits on which minima it pairs. That moved the barrier by at most 0.04 eV (3%), and D at 300 °C by at most 0.4 of a decade. An anneal by a learned potential, of 32 ps at up to 900 K, then led to a deeper site in two, by 0.12 and 0.18 eV (9 and 15% of the barrier, and about a decade in D), or in all six, by up to 0.5, if changes that span the cell count. In 14 cells the lowest site and the two weightiest saddles were converged again in a cell eight times as large, in r²SCAN at the lower cutoff and with no new search. The heights of 27 saddles moved by 0.12 eV (root mean square; 9% of the mean barrier), and by up to 0.3, while 1 didn't converge. None of those cells was of lowered density. Some of a site's depth in a hybrid may be a gain of the film's that r²SCAN lacks. The remaining tests were of single hops in such films. At the full cutoff and with opposite finite differences, 12 hops' r²SCAN prefactors moved by 0.08 of a decade (root mean square; 20%), but the harmonic approximation itself wasn't tested. At the same structures, 31 r²SCAN barriers differed in VASP by 0.05 eV (root mean square; 6%). Against the RPA at the same structures, 36 barriers of defects with H were on average 12% lower in r²SCAN, and 7 to 8% in HSE06 and DD-PBE0, while HISS's scattered by 12%. For 24 of bare vacancies, the root mean square difference was 5% in HSE06 and DD-PBE0, 10% in r²SCAN and 14% in HISS.", "lab_check": "For H⁺ in crystalline In₂O₃, HSE06's diffusivity at 450 °C was 6 times the measured one, within our bar of 30 times, but its activation energy was 44% (0.21 eV) too high, which misses our bar of 25%. In amorphous InGaZnO₄, HSE06's diffusivity (a geometric mean of eight cells) was off from four measured ones by a factor of 12 (from the logarithms' root mean square), within the bar of 30, being about 12 times too low at 100 °C and 19 times too high at 400. Its activation energy was 54% (0.44 eV) over the slope through those four, which misses the bar of 25%, and the other methods' were 46 to 68% over. The search was widened after the first comparison, in which HSE06 had a factor of 14 and 61%. The four are from one study, by way of a later paper's figure, of films rich in H whose ratio we took to be 1:1:1, and don't lie on one line: deuterium's slope up to 200 °C is 0.89 eV, and H's from 300 °C is 1.29. In crystalline ZnO, where we set no bar as measured slopes disagree, HSE06's diffusivity at 300 °C was about 85 times two measured ones, which traps may lower. Models of films' anneals and transistors' drift that were built on like calculations have missed their tests against measurements.", "cell": {"name": "cell 5", "atoms": "In12 Ga48 Zn12 O102", "side_Å": 12.86, "film's_density_g/cm³": 5.53, "defects_per_cm³": "5e+20"}, "search": "456 relaxations and 376 tried hops (16 of them in the last stage) gave 328 minima and 313 saddles that were kept. Of those, 4 sites and 22 tops were converged at 540 eV and kept, which in r²SCAN at 300 °C have 100% of the defect's time and 74% of the resistance. The main ones are given.", "lowest_sites": [{"site": "O 92 (GaZn2)", "hydrogen": [{"nearest_O_Å": 0.993, "next_O_Å": 1.61, "between_those_O_Å": 2.59, "nearest_O's_metals": "Ga at 1.84 Å (5 O), Zn at 1.93 Å (4 O)", "Bader_charge_e": 0.64}], "film's_change": {"furthest_move": "Zn by 0.91 Å", "move_over_0.5_Å": "1 Zn and 1 O", "bonds_broken": "2 Zn–O", "bonds_made": "2 Zn–O"}, "over_the_lowest_eV": {"r²SCAN": 0.0, "HSE06": 0.0, "DD-PBE0": 0.0, "HISS": 0.0, "HSE06, relaxed": 0.0}, "share_of_the_defect's_time_in_r²SCAN": {"100 °C": "100%", "400 °C": "92%"}}, {"site": "O 145 (InGaZn)", "hydrogen": [{"nearest_O_Å": 1.007, "next_O_Å": 1.62, "between_those_O_Å": 2.63, "nearest_O's_metals": "Ga at 1.87 Å (4 O), In at 2.12 Å (5 O)", "Bader_charge_e": 0.63}], "film's_change": {"furthest_move": "Zn by 0.95 Å", "move_over_0.5_Å": "1 Zn and 1 O", "bonds_broken": "1 Ga–O and 1 Zn–O", "bonds_made": "1 Zn–O"}, "over_the_lowest_eV": {"r²SCAN": 0.18, "HSE06": 0.18, "DD-PBE0": 0.18, "HISS": 0.16, "HSE06, relaxed": 0.18}, "share_of_the_defect's_time_in_r²SCAN": {"100 °C": "0%", "400 °C": "4%"}}], "lowest_way_across_in_r²SCAN": {"steps": 13, "sites": "O 86 (Ga2Zn), O 105 (Ga3), O 99 (Ga3), O 132 (In2Ga), O 138 (Ga2Zn), O 161 (Ga2Zn), O 92 (GaZn2), O 160 (Ga3), O 86 (Ga2Zn)"}, "limiting_steps": [{"step": "the film rearranges about the defect", "top": "a saddle", "sites": ["Ga3"], "H_moves_Å": 0.22, "film's_change": {"furthest_move": "O by 0.85 Å", "move_over_0.5_Å": "1 O, 1 Ga and 1 Zn", "bonds_broken": "1 In–O and 1 Zn–O", "bonds_made": "1 In–O, 1 Ga–O and 1 Zn–O"}, "hydrogen": [{"nearest_O_Å": 0.979, "next_O_Å": 1.97, "between_those_O_Å": 2.78, "nearest_O's_metals": "Ga at 1.94 Å (4 O), Ga at 2.17 Å (5 O), Ga at 2.25 Å (5 O)", "Bader_charge_e": 0.6}], "atoms_within_3.5_Å_of_the_moving_H_xyz": "H 0.00 0.00 0.00; O 0.45 0.51 -0.70; O 0.00 -1.82 0.74; Ga 0.52 -1.26 -1.95; Ga -0.52 1.95 -1.56; Ga 2.33 1.11 0.39; O -1.37 -1.42 -1.80; O 2.68 -0.73 0.56; In -1.83 -1.43 1.63; Ga 1.64 -1.84 1.59; O 1.55 1.67 2.00; O -0.55 -0.44 3.21; O 2.44 -0.93 -2.07; O -0.76 3.28 -0.36; Ga 0.14 1.27 3.18", "imaginary_wavenumber_cm⁻¹": 73, "over_the_lowest_site_eV": {"r²SCAN": 1.32, "HSE06": 1.33, "DD-PBE0": 1.33, "HISS": 1.36, "HSE06, relaxed": 1.32}, "prefactor_from_r²SCAN's_lowest_site_THz": {"100 °C": 8.5, "200 °C": 9.8, "300 °C": 11.0, "400 °C": 11.0}, "share_of_the_network's_resistance_in_r²SCAN": {"100 °C": "42%", "400 °C": "14%"}}, {"step": "the proton moves to another O", "top": "a saddle", "sites": ["Ga3", "Ga2Zn"], "H_moves_Å": 1.77, "film's_change": {"furthest_move": "O by 0.55 Å", "move_over_0.5_Å": "1 O", "bonds_made": "2 Zn–O"}, "hydrogen": [{"nearest_O_Å": 1.131, "next_O_Å": 1.41, "between_those_O_Å": 2.53, "nearest_O's_metals": "Zn at 1.93 Å (4 O), Ga at 1.97 Å (5 O), Ga at 1.98 Å (5 O)", "Bader_charge_e": 0.63}], "atoms_within_3.5_Å_of_the_moving_H_xyz": "H 0.00 0.00 0.00; O -0.56 0.79 0.59; O 0.73 -0.83 -0.87; Ga -1.32 1.60 -1.03; O -2.32 -0.26 -0.75; O -0.06 -2.01 1.53; Zn 0.69 2.00 1.44; Ga 0.38 -2.56 -0.25; Ga -2.23 0.24 1.51; O -0.26 1.10 -2.49; Ga 1.49 0.06 -2.36; Ga 1.59 -1.27 2.19; O 1.73 0.56 2.56; Ga -2.05 -1.63 -1.98; O 2.68 -1.84 0.82; O -0.38 3.24 -0.79", "imaginary_wavenumber_cm⁻¹": 576, "over_the_lowest_site_eV": {"r²SCAN": 1.47, "HSE06": 1.56, "DD-PBE0": 1.61, "HISS": 1.78, "HSE06, relaxed": 1.56}, "prefactor_from_r²SCAN's_lowest_site_THz": {"100 °C": 1800.0, "200 °C": 810.0, "300 °C": 490.0, "400 °C": 360.0}, "share_of_the_network's_resistance_in_r²SCAN": {"100 °C": "19%", "400 °C": "6%"}, "sets_the_barrier_in": ["r²SCAN"]}, {"step": "the proton moves to another O", "top": "a saddle", "sites": ["Ga3", "Ga3"], "H_moves_Å": 3.13, "film's_change": {"furthest_move": "O by 1.14 Å", "move_over_0.5_Å": "2 O and 1 Ga", "bonds_made": "1 Ga–O and 1 Zn–O"}, "hydrogen": [{"nearest_O_Å": 1.201, "next_O_Å": 1.26, "between_those_O_Å": 2.4, "nearest_O's_metals": "Ga at 1.87 Å (4 O), Ga at 1.89 Å (4 O)", "Bader_charge_e": 0.62}], "atoms_within_3.5_Å_of_the_moving_H_xyz": "H 0.00 0.00 0.00; O 0.55 0.29 1.03; O -0.06 -0.18 -1.25; Ga 2.06 0.42 -0.08; Ga -0.89 1.25 -2.10; Ga -0.40 0.50 2.64; O -0.41 -2.69 0.31; O 2.35 -1.44 -0.02; Ga 1.26 -2.48 1.02; Ga 0.08 -1.79 -2.38; O -1.17 2.61 -0.92; O -1.75 1.58 1.94; In -2.25 -2.09 1.02; O -1.19 -1.18 2.86; O 2.54 1.77 -1.23", "imaginary_wavenumber_cm⁻¹": 982, "over_the_lowest_site_eV": {"r²SCAN": 1.4, "HSE06": 1.42, "DD-PBE0": 1.43, "HISS": 1.49, "HSE06, relaxed": 1.42}, "prefactor_from_r²SCAN's_lowest_site_THz": {"100 °C": 360.0, "200 °C": 150.0, "300 °C": 94.0, "400 °C": 68.0}, "share_of_the_network's_resistance_in_r²SCAN": {"100 °C": "13%", "400 °C": "10%"}}, {"step": "the proton turns on its O", "top": "a saddle", "sites": ["InGaZn"], "H_moves_Å": 1.97, "film's_change": {"furthest_move": "Zn by 0.24 Å"}, "hydrogen": [{"nearest_O_Å": 0.962, "next_O_Å": 2.28, "between_those_O_Å": 2.73, "nearest_O's_metals": "Ga at 1.87 Å (5 O), Zn at 1.99 Å (5 O)", "Bader_charge_e": 0.54}], "atoms_within_3.5_Å_of_the_moving_H_xyz": "H 0.00 0.00 0.00; O -0.13 0.00 0.95; Zn -1.52 1.40 0.66; O -2.00 0.47 -0.99; Ga 1.49 -0.51 1.72; O -0.66 -2.18 -0.55; In 1.11 -1.54 -1.75; O 0.64 2.25 -1.13; Ga -2.23 -1.32 -0.98; O 2.47 1.07 1.12; O 2.60 -0.07 -1.55; Ga 2.39 2.01 -0.45; O 0.19 -0.07 -3.18; O -0.24 2.84 1.47; O 0.75 -2.29 2.12; Ga -0.61 -3.07 1.11; Ga 0.33 1.75 -2.84", "imaginary_wavenumber_cm⁻¹": 412, "over_the_lowest_site_eV": {"r²SCAN": 1.5, "HSE06": 1.52, "DD-PBE0": 1.52, "HISS": 1.55, "HSE06, relaxed": 1.51}, "prefactor_from_r²SCAN's_lowest_site_THz": {"100 °C": 130.0, "200 °C": 140.0, "300 °C": 150.0, "400 °C": 160.0}, "share_of_the_network's_resistance_in_r²SCAN": {"100 °C": "7%", "400 °C": "12%"}, "sets_the_barrier_in": ["HSE06", "HSE06, relaxed"]}, {"step": "the proton moves to another O", "top": "a saddle", "sites": ["Ga2Zn", "InGaZn"], "H_moves_Å": 2.12, "film's_change": {"furthest_move": "O by 1.65 Å", "move_over_0.5_Å": "2 O", "bonds_broken": "1 In–O and 1 Ga–O", "bonds_made": "1 Zn–O"}, "hydrogen": [{"nearest_O_Å": 1.216, "next_O_Å": 1.27, "between_those_O_Å": 2.47, "nearest_O's_metals": "Ga at 1.86 Å (4 O), Ga at 1.93 Å (5 O)", "Bader_charge_e": 0.62}], "atoms_within_3.5_Å_of_the_moving_H_xyz": "H 0.00 0.00 0.00; O -0.60 -1.05 0.11; O 0.82 0.94 -0.25; Ga 0.78 -1.89 -0.80; O 2.16 -1.33 0.30; O 0.63 -0.92 -2.41; Ga -2.51 -0.87 -0.07; Ga 2.62 0.57 -0.03; O -2.50 0.90 0.56; Zn 0.57 2.28 -1.55; Ga -0.98 -0.12 -2.79; O -0.33 2.10 2.31; O 0.99 -0.66 3.01; O -2.48 -0.79 -1.94; Ga 1.19 1.21 2.81; O -0.72 1.66 -2.86; O 2.73 1.12 1.80", "imaginary_wavenumber_cm⁻¹": 1033, "over_the_lowest_site_eV": {"r²SCAN": 1.48, "HSE06": 1.5, "DD-PBE0": 1.54, "HISS": 1.61, "HSE06, relaxed": 1.5}, "prefactor_from_r²SCAN's_lowest_site_THz": {"100 °C": 2400.0, "200 °C": 940.0, "300 °C": 540.0, "400 °C": 380.0}, "share_of_the_network's_resistance_in_r²SCAN": {"100 °C": "0%", "400 °C": "5%"}, "sets_the_barrier_in": ["DD-PBE0"]}, {"step": "the proton moves to another O", "top": "a saddle", "sites": ["Ga2Zn", "Ga2Zn"], "H_moves_Å": 1.8, "film's_change": {"furthest_move": "Zn by 0.78 Å", "move_over_0.5_Å": "1 Zn", "bonds_broken": "1 Zn–O"}, "hydrogen": [{"nearest_O_Å": 1.24, "next_O_Å": 1.25, "between_those_O_Å": 2.47, "nearest_O's_metals": "Ga at 1.88 Å (4 O), Zn at 2.12 Å (4 O), Ga at 2.16 Å (5 O)", "Bader_charge_e": 0.62}], "atoms_within_3.5_Å_of_the_moving_H_xyz": "H 0.00 0.00 0.00; O 1.00 -0.45 -0.58; O -1.12 0.42 0.35; Zn 0.20 0.91 -1.99; Ga -1.88 -1.06 1.17; O -0.36 -1.87 1.78; Ga 0.82 -2.22 -1.18; O 0.59 2.47 -1.08; Ga -1.83 2.18 0.51; In 0.92 -0.67 2.92; O -1.01 -2.44 -1.74; Ga 3.15 -0.33 -0.55; O 3.07 1.25 0.54; O -0.09 -0.31 -3.36; O -2.67 0.10 -2.21; O -0.55 3.05 1.56; Ga 2.19 2.71 -0.22", "imaginary_wavenumber_cm⁻¹": 1091, "over_the_lowest_site_eV": {"r²SCAN": 1.32, "HSE06": 1.42, "DD-PBE0": 1.47, "HISS": 1.61, "HSE06, relaxed": 1.42}, "prefactor_from_r²SCAN's_lowest_site_THz": {"100 °C": 8900.0, "200 °C": 2900.0, "300 °C": 1500.0, "400 °C": 1000.0}, "share_of_the_network's_resistance_in_r²SCAN": {"100 °C": "0%", "400 °C": "0%"}, "sets_the_barrier_in": ["HISS"]}], "long-range_barrier_eV": {"r²SCAN": 1.47, "HSE06": 1.51, "DD-PBE0": 1.54, "HISS": 1.61, "HSE06, relaxed": 1.51}, "its_range_across_methods": {"eV": 0.14, "percent_of_their_mean": 9}, "that_barrier_plus_the_lowest_site's_formation_energy_eV": {"r²SCAN": 0.38, "HSE06": 0.58, "DD-PBE0": 1.06, "HISS": 0.96, "HSE06, relaxed": 0.6}, "level_(+1/−1)_between_the_lowest_forms,_with_H⁻_alone_at_−1,_from_the_conduction_edge_eV": {"r²SCAN": 0.84, "HSE06": 0.65, "DD-PBE0": 0.18, "HISS": 0.34, "HSE06, relaxed": 0.62}, "that_level_with_the_lower_of_H⁻_and_a_hydroxyl_beside_two_trapped_electrons_eV": {"r²SCAN": 0.71, "HSE06": 0.52, "DD-PBE0": 0.05, "HISS": 0.24, "HSE06, relaxed": 0.49}, "methods_agree_on_that_one's_sign": true, "note_on_it": "In r²SCAN it rests on a shallow trap, whose electrons the band may take in a larger cell.", "diffusivity": {"100 °C": {"log10_of_D_in_cm²/s": {"r²SCAN": -19.4, "HSE06": -20.2, "DD-PBE0": -20.6, "HISS": -21.3, "HSE06, relaxed": -20.1}, "range_in_decades": 1.8, "log10_of_D_at_the_edge": "the same", "proton's_over_deuteron's_in_r²SCAN": 1.8}, "200 °C": {"log10_of_D_in_cm²/s": {"r²SCAN": -15.6, "HSE06": -16.1, "DD-PBE0": -16.4, "HISS": -17.0, "HSE06, relaxed": -16.1}, "range_in_decades": 1.4, "log10_of_D_at_the_edge": "the same", "proton's_over_deuteron's_in_r²SCAN": 1.5}, "300 °C": {"log10_of_D_in_cm²/s": {"r²SCAN": -13.0, "HSE06": -13.5, "DD-PBE0": -13.6, "HISS": -14.1, "HSE06, relaxed": -13.4}, "range_in_decades": 1.1, "log10_of_D_at_the_edge": {"r²SCAN": -13.0, "HSE06": -13.5, "HISS": -14.1, "HSE06, relaxed": -13.4}, "proton's_over_deuteron's_in_r²SCAN": 1.4}, "400 °C": {"log10_of_D_in_cm²/s": {"r²SCAN": -11.2, "HSE06": -11.6, "DD-PBE0": -11.7, "HISS": -12.1, "HSE06, relaxed": -11.6}, "range_in_decades": 0.9, "log10_of_D_at_the_edge": "the same", "proton's_over_deuteron's_in_r²SCAN": 1.3}}, "Arrhenius_fit_of_D": {"activation_energy_eV": {"r²SCAN": 1.36, "HSE06": 1.43, "DD-PBE0": 1.48, "HISS": 1.52, "HSE06, relaxed": 1.42}, "log10_of_D0_in_cm²/s": {"r²SCAN": -1.0, "HSE06": -0.9, "DD-PBE0": -0.6, "HISS": -0.7, "HSE06, relaxed": -0.9}}, "notes": ["The defect was undone at 54 minima of charge +1, and the film gained under 0.05 eV at each.", "At 1 of these sites and saddles the modes failed, or didn't suit a minimum or a saddle, so the others' stand in."], "run_times": ["rough r²SCAN relaxations of a search, in our DFT code, 51 runs (174 atoms): 39 to 384 s each on 4 vCPUs (AMD EPYC, Intel Xeon).", "rough r²SCAN searches for saddles, from guesses or nudged elastic bands, with their descents, in our DFT code, 266 runs (175 atoms): 92 to 5,128 s each on 4 vCPUs (AMD EPYC, Intel Xeon).", "rough r²SCAN searches for saddles, from guesses or nudged elastic bands, with their descents, in our DFT code, 16 runs (175 atoms): 128 to 694 s each on 8 vCPUs (AMD EPYC, Intel Xeon).", "rough r²SCAN relaxations of a search, in our DFT code, 9 runs (174 atoms): 30 to 120 s each on 8 vCPUs (AMD EPYC, Intel Xeon).", "r²SCAN relaxation and single point, in our DFT code, 4 runs (175 atoms): 169 to 216 s each on 8 vCPUs (AMD EPYC).", "single points in HSE06, DD-PBE0, HISS, with the search for lower states, in our DFT code, 26 runs (175 atoms): 39 to 73 s each on one H100.", "HSE06 relaxation and single point, in our DFT code, 4 runs (175 atoms): 23 to 28 s each on one H100.", "the whole cell's rough r²SCAN force constants, by finite differences, in our DFT code, 26 runs (175 atoms): 135 to 217 s each on one H100.", "r²SCAN saddle search and single point, in our DFT code, 22 runs (175 atoms): 201 to 494 s each on 8 vCPUs (AMD EPYC, Intel Xeon).", "HSE06 saddle search and single point, in our DFT code, 22 runs (175 atoms): 28 to 64 s each on one H100.", "the molecule H₂ in each method, in our DFT code (2 atoms): 68 s on one H200."]}